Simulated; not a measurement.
{"formula": "Fe2Ir9Zn", "space_group": "P4/mmm", "property": "altermagnetism and spin splitting", "method": {"name": "r²SCAN", "program": "dft", "known_error": "Its classing of a given order agreed with a second analysis for all 137 antiferromagnets in our tests, so it is as sure as the calculated order and structure."}, "notes": ["The values leave out spin–orbit coupling.", "The remaining notes are on the crystal's structure and ground state.", "r²SCAN puts the magnetic metals Cr, Fe and Co too low in energy beside many of their compounds, so one that has been made can seem unstable, most of all where that element is among its competing phases.", "r²SCAN can give a metal moments that are too large, or that the real one lacks, and can choose the wrong order."], "values": {"is_altermagnet": false, "largest_spin_moment_within_a_sphere_μB": 3.19}, "structure": {"cell": {"a": 3.815, "c": 11.446}, "sites": [["Fe", "2g", 0, 0, 0.3314], ["Ir", "1c", 0.5, 0.5, 0], ["Ir", "2e", 0, 0.5, 0.5], ["Ir", "2h", 0.5, 0.5, 0.335], ["Ir", "4i", 0, 0.5, 0.1702], ["Zn", "1a", 0, 0, 0]], "relaxed_in": "r²SCAN", "starting_structure": "a calculated one from the Alexandria database"}, "ground_state": {"method": "r²SCAN", "program": "dft", "energy_above_hull_meV_per_atom": 79, "magnetic_order": "antiferromagnetic"}, "notes_on_the_results": {"notes": ["In the calculated order, spins are opposed in half of the Fe–Fe pairs at 3.81 Å and in none at 3.86 Å. The real crystal's pattern can be another.", "It isn't an altermagnet, since a translation takes one spin's atoms to the other's, which makes the two spins' bands the same at every k-point. None of the orders that were searched is one."]}}